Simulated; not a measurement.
{"formula": "Pr4B4O11F2", "space_group": "C2/c", "property": "band gap under pressure", "method": {"name": "r²SCAN, from cells of slightly less and more volume with the shape and atoms relaxed, at 0 K", "program": "our DFT code", "known_error": "In our tests of r²SCAN on nine mostly stiff crystals without moments, the gap's dE/d ln V was on average 1.0 eV from the measured one and its dE/dP 7 meV per GPa, though a soft crystal's error per GPa can be many times that; none of those tests used our PAW files with 4f in the core."}, "notes": ["With 4f held in the core, the band edges are those of the other electrons, and the real crystal may have a 4f level between them.", "The remaining notes are on the crystal's structure and ground state.", "Pr is calculated as trivalent, with its 4f electrons held in the core, so their moment and levels are left out. Its PAW file is pslibrary's, regenerated with an added f projector that was set by agreement with VASP.", "Pr's filled 4f level can really lie above the anions' bands, and narrow the gap greatly.", "The gap in r²SCAN is usually too narrow, unless a real 4f level lies inside it."], "structure": {"cell": {"a": 14.004, "b": 4.737, "c": 14.065, "beta": 91.03}, "sites": [["Pr", "8f", 0.058, 0.0269, 0.3708], ["Pr", "8f", 0.2214, 0.0237, 0.128], ["B", "8f", 0.0922, 0.4831, 0.2153], ["B", "8f", 0.0942, 0.4496, 0.528], ["O", "4e", 0, 0.3618, 0.25], ["O", "8f", 0.0806, 0.1648, 0.5376], ["O", "8f", 0.0875, 0.3786, 0.1079], ["O", "8f", 0.0999, 0.2213, 0.7255], ["O", "8f", 0.1121, 0.444, 0.9399], ["O", "8f", 0.1698, 0.3206, 0.2575], ["F", "8f", 0.23, 0.0217, 0.4246]], "relaxed_in": "r²SCAN", "starting_structure": "a calculated one from the Materials Project"}, "values": {"gap_slope_with_pressure_meV_per_GPa": 27.7, "gap_slope_with_log_volume_eV": -4.09, "least_direct_gap_slope_with_log_volume_eV": -3.99, "hydrostatic_bulk_modulus_GPa": 148}, "ground_state": {"method": "r²SCAN", "program": "our DFT code", "energy_above_hull_meV_per_atom": 1, "band_gap_eV": 5.65, "magnetic_order_without_4f_moments": "none"}, "notes_on_the_results": {"notes": ["With 2% less and more volume (steps of 0.02 in ln V), and the shape and atoms relaxed, the pressure changes by +3.12 and −2.80 GPa, which is a bulk modulus of 148 GPa. Each 1% of volume changes a by 0.37%, b by 0.30% and c by 0.33%, and the angles too.", "The r²SCAN gap changes by +81 meV when squeezed and by −83 meV when stretched, so dE/d ln V is −4.09 eV and dE/dP is 27.7 meV per GPa.", "The least direct gap changes by +80 meV when squeezed and by −80 meV when stretched, so its dE/d ln V is −3.99 eV and its dE/dP is 27.0 meV per GPa."]}, "run_times": {"this_property": ["Our DFT code, r²SCAN relaxation in a fixed cell, 7 runs (42 atoms, 80 k-points): from 25 s (4 steps) to 77 s (6 steps) on 16 vCPUs, summing to 4.8 min.", "Our DFT code, r²SCAN single point with band energies, 3 runs (42 atoms, 24 k-points): from 10 s (bands at 35 k-points) to 28 s (bands at 30 k-points) on 16 vCPUs, summing to 48 s.", "Together these used 89 vCPU-minutes."]}}